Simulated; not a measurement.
{"formula": "YPtAl", "space_group": "P2_1/m", "property": "orbital make-up of the electronic states", "method": {"name": "r²SCAN, with Löwdin's projections of the states", "program": "our DFT code", "known_error": "In our tests on 61 crystals, our DFT code and VASP agreed within 0.05 eV on a centre and 1 point on a share nine times in ten, but another choice of orbitals often changes a share by 10 to 60% of itself, and typically moves a centre by 0.1 eV, or by 0.3 for an early metal's d and 0.7 for a metal's p."}, "notes": ["Our DFT code projects the states on free atoms' orbitals, made orthogonal by Löwdin's method, and our own script averages over energy, so counts and shares are approximate.", "A shell's centre is the mean energy of the middle 80% of its filled states, over all its element's atoms, and its marks are the means around their 10% and 90% points. Its count includes its share of the bonds, so a formally empty shell has one too.", "Energies are from the Fermi level, and states are counted down to −12 eV, or −17 for Y 4d and Al 3p. A shell may have gaps between its marks, so its centre is a mean and needn't be a level. Weight in a distant band can pull a mark far out, and the centre too.", "Densities of states are of both spins, and are converged to about 5%, except beside narrow peaks and in dips. Those at the Fermi level are averaged over about 0.1 eV, so beside a steep edge they take in its tail.", "The rest of the states lies in shells that aren't named, such as most elements' outer s, or in no orbital, as between the atoms. Most metals' empty p shells aren't projected on, so their neighbours' counts and shares take in part of that weight.", "The d shell of Y is wide enough to take in part of the neighbours' states, so its weight in the filled states and at the Fermi level can be too high.", "These states are calculated without spin–orbit coupling, which would split Pt 5d."], "caution": "The crystal's structure or ground state is in some doubt; see the notes after the results.", "values": {"filled_shells": {"Y 4d": {"electrons_per_atom": 2.0, "centre_eV": -2.71, "lower_mark_eV": -5.8, "upper_mark_eV": -0.3}, "Pt 5d": {"electrons_per_atom": 9.0, "centre_eV": -3.91, "lower_mark_eV": -4.9, "upper_mark_eV": -2.8}, "Al 3p": {"electrons_per_atom": 2.3, "centre_eV": -3.12, "lower_mark_eV": -6.3, "upper_mark_eV": -0.4}}, "states_at_the_fermi_level_per_eV_per_atom": 0.54, "mean_states_per_eV_per_atom_in_ranges_from_the_fermi_level": {"−1.5 to 0 eV": 0.49, "−0.3 to 0 eV": 0.53, "0 to 0.3 eV": 0.59, "0 to 1.5 eV": 0.47}, "shares_at_the_fermi_level_percent": {"Y 4d": 47, "Al 3p": 28, "Pt 5d": 11, "the rest": 15}, "states_at_the_fermi_level_per_eV_per_atom_of_its_element": {"Y 4d": 0.76, "Pt 5d": 0.17, "Al 3p": 0.45}}, "structure": {"cell": {"a": 7.019, "b": 4.266, "c": 11.835, "beta": 91.27}, "sites": [["Y", "2e", 0.0256, 0.25, 0.3745], ["Y", "2e", 0.1536, 0.25, 0.0806], ["Y", "2e", 0.5295, 0.25, 0.292], ["Pt", "2e", 0.2758, 0.25, 0.5723], ["Pt", "2e", 0.729, 0.25, 0.0916], ["Pt", "2e", 0.7631, 0.25, 0.7563], ["Al", "2e", 0.1421, 0.25, 0.7975], ["Al", "2e", 0.5046, 0.25, 0.9167], ["Al", "2e", 0.6471, 0.25, 0.5434]], "relaxed_in": "r²SCAN", "starting_structure": "a calculated one from the Alexandria database"}, "ground_state": {"method": "r²SCAN", "program": "our DFT code", "energy_above_hull_meV_per_atom": 26, "magnetic_order": "none"}, "notes_on_the_results": {"notes": ["Within 1.5 eV of the Fermi level the density of states, per eV and atom and averaged over about 0.1 eV, is highest (0.64) at −0.35 eV. It stays above half of that from −1.53 to +1.08 eV, which reaches beyond those 1.5 eV. Within 1.5 eV of the Fermi level it is lowest (0.27) at +1.20 eV.", "The remaining notes are on the crystal's structure and ground state.", "The crystal lies 26 meV per atom above another structure of this formula, one from the Materials Project in space group Pnma."]}, "run_times": {"this_property": ["Our DFT code, r²SCAN single point with density of states (18 atoms, 120 k-points, 960-point k-mesh for the density of states): 3.0 min on 16 vCPUs (Intel Xeon)."]}}